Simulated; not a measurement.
{"formula": "GaAl3Sb4", "space_group": "P-43m", "property": "point defect", "of": {"defect": "Al on Ga's site"}, "method": {"name": "r²SCAN+rVV10 supercell at one k-point, searched from several starting structures in PBEsol, corrected for its size, and set against HSE06's band edges", "program": "VASP 6.6.1, with our DFT code for the band edges and the permittivity, and pydefect 0.10.1 for the correction", "known_error": "This sort of defect wasn't checked systematically, but donors' levels deeper than 0.1 eV were 0.4 eV from measured ones on average, and anion vacancies' 0.6 eV; formation energies were 0.5 eV off for Schottky and Frenkel pairs, nearly all in halides, and a like calculation of neutral oxygen vacancies was 0.8 eV off."}, "notes": ["Charges from +2 to −2 were calculated, in a supercell of 48 atoms whose images lie 10.6 Å apart. There, at one mean-value k-point, away from Γ, VASP relaxed twelve defect structures with PBEsol, and then, with r²SCAN+rVV10, the best at each charge that the defect held. A relaxation stops, often at its first step in the second functional, once it is predicted to gain under 4 meV more in the first or 8 meV in the second, and that gain is counted. One that runs out of steps may have up to 50 meV left. The size correction (after Kumagai and Oba) uses a static permittivity of 12.5.", "An electron that might trap itself beside it wasn't sought. Only the nearest neighbours are listed, so longer bonds may be left out.", "The remaining notes are on the crystal's structure and ground state.", "Without spin–orbit coupling, a narrow gap in r²SCAN+rVV10 of a compound of Sb, Te, Hg or Tl can be too wide as well as too narrow.", "With spin–orbit coupling a gap in r²SCAN+rVV10 is usually too narrow, so it needn't be nearer the real one than the gap without."], "structure": {"cell": {"a": 6.146}, "sites": [["Ga", "1a", 0, 0, 0], ["Al", "3c", 0, 0.5, 0.5], ["Sb", "4e", 0.2494, 0.2494, 0.2494]], "relaxed_in": "r²SCAN+rVV10", "starting_structure": "an ordered model of a disordered alloy, made by putting other elements into a structure from the Materials Project or the Crystallography Open Database and relaxing it with the learned potential PET-OMat"}, "values": {"host_band_gap_eV": 1.12, "stable_charges": [0], "transition_levels": [], "formation_energy_with_fermi_level_at_valence_band_top_eV": {"0": 0.0}, "formation_energy_with_fermi_level_in_mid_gap_eV": 0.0, "growth_for_these_energies": {"favours_the_defect": "most", "chemical_potentials_from_elements_at_0_K_eV": {"Al": -0.47, "Ga": -0.41}, "in_equilibrium_with": ["solid AlSb from the Materials Project"]}}, "ground_state": {"method": "r²SCAN+rVV10", "program": "our DFT code", "energy_above_hull_meV_per_atom": 2, "magnetic_order": "none"}, "notes_on_the_results": {"notes": ["Aligned by the mean electrostatic potential, HSE06's valence-band top lies 0.19 eV below r²SCAN+rVV10's, and its conduction-band bottom 0.18 eV above r²SCAN+rVV10's, whose gap is 0.75 eV with the supercell's settings. These values leave out spin–orbit coupling, which narrows the ground state's gap by 0.21 eV. Unless it is said below, a deep level stays put while those edges move, so its depth changes by that edge's shift.", "The defect is neutral at every Fermi level, with no level in the gap.", "At a charge of 0, it has 4 Sb at 2.67 Å, where Ga had 4 Sb at 2.65 Å.", "These energies put the crystal 2 meV per atom above its competing phases of other formulas, which is within the functional's error, so it is taken as level with them, which narrows the chemical potentials' range or fixes them."]}, "run_times": {"this_property": ["Our DFT code, r²SCAN single point, 2 runs (8 atoms): 5 s (54 k-points) and 8 s (256 k-points) on 4 vCPUs (AMD EPYC).", "Our DFT code, r²SCAN single point with band energies, 3 runs (8 atoms, 5×5×5 k-mesh): from 6 s (bands at 4 k-points) to 11 s (bands at 36 k-points) on 4 vCPUs (AMD EPYC), summing to 23 s.", "Our DFT code, HSE06 single point (8 atoms, 54 k-points): 17 s on 16 vCPUs (AMD EPYC).", "Our DFT code, r²SCAN DFPT Γ-point phonons, permittivity and Born charges with their ground state (8 atoms, 5×5×5 k-mesh, 7×7×7 k-mesh for the density and further k-points of its own for the field's response): 27 s on 16 vCPUs (AMD EPYC).", "pydefect, finite-size charge corrections, 11 runs: 2 to 3 s each on 4 vCPUs, summing to 29 s.", "Its runs, timed or not, include those on the perfect crystal, and any on an element, but not those behind its hull of competing phases."]}}